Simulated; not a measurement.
{"formula": "LaRu2Ge2B", "space_group": "P4/mmm", "property": "relaxed structure and formation energy", "method": {"name": "r²SCAN", "program": "dft", "known_error": "On alloys and other crystals with few anions or none in our tests, it missed measured formation enthalpies by 0.05 eV per atom and volumes by 1.5% on average. Its competing phases and elements may have used any of our builds. Put on one zero, their energies agreed within 0.13 meV per atom in nine of ten, but about one magnetic run in fifty ended in another state."}, "notes": ["A learned potential took the relaxation's first steps, and DFT finished it. No distortion of lower symmetry was looked for, except any that an order of spins or orbitals brings, so the crystal may be unstable against one.", "The hull is built from a list of measured and predicted phases of these elements, in the same method. Most of those were relaxed by a learned potential and then loosely by DFT, which in a few left the potential's cell as it was.", "In our tests the cohesive energies of 22 transition metals missed by 0.4 eV per atom on average, and a compound carries its elements' errors in proportion.", "The states at the Fermi level are averaged over about 0.1 eV.", "Our list of phases has no other structure of this formula, so none was compared."], "structure": {"cell": {"a": 4.182, "c": 5.617}, "sites": [["La", "1a", 0, 0, 0], ["Ru", "2e", 0, 0.5, 0.5], ["Ge", "2h", 0.5, 0.5, 0.228], ["B", "1b", 0, 0, 0.5]], "relaxed_in": "r²SCAN", "before_relaxation": {"source": "a calculated one from the Alexandria database", "space_group": "P4/mmm", "cell": {"a": 4.203, "c": 5.649}, "sites": [["La", "1a", 0, 0, 0], ["Ru", "2e", 0, 0.5, 0.5], ["Ge", "2h", 0.5, 0.5, 0.2271], ["B", "1b", 0, 0, 0.5]]}}, "values": {"formation_energy_eV_per_atom": -0.602, "energy_above_hull_meV_per_atom": 69, "cohesive_energy_eV_per_atom": 5.68, "band_gap_eV": 0.0, "states_at_fermi_level_per_eV_per_atom": 0.43, "unenhanced_sommerfeld_coefficient_mJ_per_K2_per_mol_of_atoms": 1.01, "density_g_per_cm3": 8.4, "volume_Å3_per_atom": 16.38, "magnetic_order": "none", "dimensions_of_bonding": 3, "is_polar": false, "nearest_neighbours_Å": {"Ru–B": 2.09, "Ge–Ge": 2.56, "La–B": 2.81}, "neighbours": {"La": "2 B at 2.81 Å (180° apart), 8 Ge at 3.22 Å and 8 Ru at 3.50 Å", "Ru": "2 B at 2.09 Å (180° apart), 4 Ge at 2.59 Å, 4 Ru at 2.96 Å and 4 La at 3.50 Å", "Ge": "2 Ge at 2.56 and 3.06 Å, 4 Ru at 2.59 Å and 4 La at 3.22 Å", "B": "4 Ru at 2.09 Å and 2 La at 2.81 Å [BRu₄La₂ octahedron]"}, "lowest_mixture_of_other_formulas": [{"formula": "LaRu2Ge2", "space_group": "I4/mmm", "share_of_atoms": 0.714, "formation_energy_eV_per_atom": -0.738, "structure_is_from": "the Materials Project"}, {"formula": "LaB6", "space_group": "Pm-3m", "share_of_atoms": 0.167, "formation_energy_eV_per_atom": -0.628, "structure_is_from": "the Materials Project"}, {"formula": "Ru2Ge3", "space_group": "Pbcn", "share_of_atoms": 0.079, "formation_energy_eV_per_atom": -0.326, "structure_is_from": "the Materials Project"}, {"formula": "Ru2B3", "space_group": "P6_3/mmc", "share_of_atoms": 0.04, "formation_energy_eV_per_atom": -0.357, "structure_is_from": "the Materials Project"}], "energy_above_that_mixture_meV_per_atom": 69}, "notes_on_the_results": {"notes": ["The formation energy is relative to double hcp La, hcp Ru, diamond Ge and α-rhombohedral B.", "No lower state came from starting with parallel or opposed spins."]}, "run_times": {"relaxation_and_ground_state": ["The learned potential PET-MAD, first guess at the structure, which DFT may not use (6 atoms): 10 s on 4 vCPUs (Intel Xeon).", "r²SCAN single point, 13 runs: from 6 s (6 atoms, 360 k-points, light settings) to 22 s (12 atoms, 180 k-points, spin-polarised, light settings) on 4 vCPUs (AMD EPYC), summing to 2.4 min.", "r²SCAN relaxation (6 atoms, 392 k-points, 5 steps): 13 s on 4 vCPUs (AMD EPYC).", "r²SCAN relaxation (6 atoms, 864 k-points, 4 steps): 8 s on 16 vCPUs (AMD EPYC).", "r²SCAN single point with band energies (6 atoms, 490 k-points, bands at 207 k-points): 12 s on 4 vCPUs (AMD EPYC).", "Together these used 14 vCPU-minutes."]}}